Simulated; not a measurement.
{"material": "amorphous NbTbO₄ on GaN", "family": "amorphous insulators on GaN and silicon carbide", "design": {"channel": "GaN", "host": "Nb", "guest": "Tb", "share": 0.5, "nitrogen": 0}, "what": "one periodic stack of amorphous NbTbO₄ and GaN(0001), with two interfaces", "formula": "Ga120Nb17Tb17H18N120O77", "method": "Quenched from the melt with the learned potential PET-MAD, and partly relaxed in r²SCAN (our DFT code) with the channel's inner planes held. The barriers use this stack's line-up, HSE06 edges for the channel, and dielectric-dependent PBE0 edges for the vibrating glass. The channel is two mirrored halves, whose backs are capped with hydrogen and face each other across a gap.", "check_against_measurements": {"summary": "Barriers for holes were compared with 18 photoemission values from three groups, mostly of simple oxides on GaN. A change of insulator within one group's values was 0.63 eV off, against 1.03 eV for predicting no change, but among the metal oxides alone it was hardly better than predicting no change. Barriers for electrons failed the same check (1.6 eV off, no better than no change), and oxynitrides, the interface's own dipole and the other properties are unchecked.", "properties": {"barrier for holes": {"bar": "missed, with an error in a change of 0.63 eV, where 0.5 was allowed and predicting no change gives 1.03", "least_change_taken_as_resolved": "0.65 eV"}}, "failed": {"barrier for electrons": "an error in a change of 1.63 eV, against a bar of 0.50 and 1.60 for predicting no change"}}, "known_limit": "Against 12 measured cases on GaN and SiC, ten of this method's conduction edges were within about 0.8 eV, as often high as low. MgO's was about 3 eV too low, and that of an oxide of Al and Ti 1.5 eV too high. So a change in the barrier for electrons between insulators was no better than predicting none. Where our DFT code holds a lanthanide's 4f shell in the core, it uses pslibrary's PAW files with an added f projector. That projector was set by agreement with VASP, so a repeat in VASP isn't wholly independent.", "caveats": ["The learned potential treated Tb as Y. DFT has Tb with its 4f shell in the core, so the edges leave out any 4f levels.", "By our own rule, a cell is partly crystallised if its cations' strongest Bragg peak is over half a perfect crystal's. Glassy ones have 0.15 to 0.4 of it, and some lie between.", "The hybrid's gaps of these glasses can miss those of real films by about 2 eV either way. Silica's is 9.9 eV against a measured 8.9 (Afanas'ev and Stesmans, 2000), and MgO's barriers on GaN are 2.3 eV for holes and 0.1 for electrons, against a measured 1.2 and 2.8 (Supardan and colleagues, 2019)."], "quench_ps": 13.8, "partly_crystallised": false, "strongest_bragg_peak_of_the_cations": 0.282, "barriers_ev": {"electrons": 1.021, "holes": 1.229}, "r2scan_gap_at_one_k_point_ev": 1.622, "largest_force_left_ev_angstrom": 0.063, "structure_from_learned_potential": {"lattice_angstrom": [[9.567, 5.524, 0.0], [-9.567, 5.524, 0.0], [0.0, 0.0, 47.487]], "sites_fractional": [["Ga", 0.0064, 0.4864, 0.5908], ["Ga", 0.1673, 0.8313, 0.5886], ["Ga", 0.0024, 0.9994, 0.5936], ["Ga", 0.1516, 0.3416, 0.5923], ["Ga", 0.3359, 0.6673, 0.5845], ["Ga", 0.3338, 0.1685, 0.5915], ["Ga", 0.5096, 0.5016, 0.5951], ["Ga", 0.6672, 0.831, 0.5928], ["Ga", 0.4978, 0.0022, 0.5901], ["Ga", 0.6675, 0.3301, 0.5895], ["Ga", 0.8387, 0.6662, 0.5906], ["Ga", 0.8243, 0.1591, 0.5881], ["N", 0.1658, 0.6618, 0.5772], ["N", 0.3316, 0.0009, 0.5765], ["N", 0.1655, 0.1747, 0.5803], ["N", 0.3354, 0.4976, 0.5804], ["N", 0.5021, 0.834, 0.5771], ["N", 0.4999, 0.3348, 0.5783], ["N", 0.6693, 0.6664, 0.5783], ["N", 0.8341, 0.9932, 0.5783], ["N", 0.6606, 0.1641, 0.5753], ["N", 0.8415, 0.4983, 0.5781], ["N", 0.0014, 0.8343, 0.5773], ["N", 0.9887, 0.3205, 0.5734], ["Ga", 0.1649, 0.6658, 0.5352], ["Ga", 0.3339, 0.001, 0.5358], ["Ga", 0.1657, 0.1674, 0.5376], ["Ga", 0.334, 0.4973, 0.5365], ["Ga", 0.5024, 0.8353, 0.5356], ["Ga", 0.4997, 0.3336, 0.5368], ["Ga", 0.6667, 0.6667, 0.537], ["Ga", 0.8341, 0.9986, 0.5368], ["Ga", 0.6662, 0.1668, 0.5352], ["Ga", 0.8347, 0.4996, 0.5365], ["Ga", 0.9994, 0.8339, 0.5362], ["Ga", 0.9988, 0.3318, 0.5343], ["N", 0.0, 0.5, 0.5227], ["N", 0.1667, 0.8333, 0.5227], ["N", 0.0, 0.0, 0.5227], ["N", 0.1667, 0.3333, 0.5227], ["N", 0.3333, 0.6667, 0.5227], ["N", 0.3333, 0.1667, 0.5227], ["N", 0.5, 0.5, 0.5227], ["N", 0.6667, 0.8333, 0.5227], ["N", 0.5, 0.0, 0.5227], ["N", 0.6667, 0.3333, 0.5227], ["N", 0.8333, 0.6667, 0.5227], ["N", 0.8333, 0.1667, 0.5227], ["Ga", 0.0, 0.5, 0.4815], ["Ga", 0.1667, 0.8333, 0.4815], ["Ga", 0.0, 0.0, 0.4815], ["Ga", 0.1667, 0.3333, 0.4815], ["Ga", 0.3333, 0.6667, 0.4815], ["Ga", 0.3333, 0.1667, 0.4815], ["Ga", 0.5, 0.5, 0.4815], ["Ga", 0.6667, 0.8333, 0.4815], ["Ga", 0.5, 0.0, 0.4815], ["Ga", 0.6667, 0.3333, 0.4815], ["Ga", 0.8333, 0.6667, 0.4815], ["Ga", 0.8333, 0.1667, 0.4815], ["N", 0.1667, 0.6667, 0.468], ["N", 0.3333, 1.0, 0.468], ["N", 0.1667, 0.1667, 0.468], ["N", 0.3333, 0.5, 0.468], ["N", 0.5, 0.8333, 0.468], ["N", 0.5, 0.3333, 0.468], ["N", 0.6667, 0.6667, 0.468], ["N", 0.8333, 1.0, 0.468], ["N", 0.6667, 0.1667, 0.468], ["N", 0.8333, 0.5, 0.468], ["N", 0.0, 0.8333, 0.468], ["N", 1.0, 0.3333, 0.468], ["Ga", 0.1667, 0.6667, 0.4268], ["Ga", 0.3333, 1.0, 0.4268], ["Ga", 0.1667, 0.1667, 0.4268], ["Ga", 0.3333, 0.5, 0.4268], ["Ga", 0.5, 0.8333, 0.4268], ["Ga", 0.5, 0.3333, 0.4268], ["Ga", 0.6667, 0.6667, 0.4268], ["Ga", 0.8333, 1.0, 0.4268], ["Ga", 0.6667, 0.1667, 0.4268], ["Ga", 0.8333, 0.5, 0.4268], ["Ga", 0.0, 0.8333, 0.4268], ["Ga", 1.0, 0.3333, 0.4268], ["N", 0.0, 0.5, 0.4133], ["N", 0.1667, 0.8333, 0.4133], ["N", 0.0, 0.0, 0.4133], ["N", 0.1667, 0.3333, 0.4133], ["N", 0.3333, 0.6667, 0.4133], ["N", 0.3333, 0.1667, 0.4133], ["N", 0.5, 0.5, 0.4133], ["N", 0.6667, 0.8333, 0.4133], ["N", 0.5, 0.0, 0.4133], ["N", 0.6667, 0.3333, 0.4133], ["N", 0.8333, 0.6667, 0.4133], ["N", 0.8333, 0.1667, 0.4133], ["Ga", 0.0, 0.5, 0.3721], ["Ga", 0.1667, 0.8333, 0.3721], ["Ga", 0.0, 0.0, 0.3721], ["Ga", 0.1667, 0.3333, 0.3721], ["Ga", 0.3333, 0.6667, 0.3721], ["Ga", 0.3333, 0.1667, 0.3721], ["Ga", 0.5, 0.5, 0.3721], ["Ga", 0.6667, 0.8333, 0.3721], ["Ga", 0.5, 0.0, 0.3721], ["Ga", 0.6667, 0.3333, 0.3721], ["Ga", 0.8333, 0.6667, 0.3721], ["Ga", 0.8333, 0.1667, 0.3721], ["N", 0.1667, 0.6667, 0.3586], ["N", 0.3333, 1.0, 0.3586], ["N", 0.1667, 0.1667, 0.3586], ["N", 0.3333, 0.5, 0.3586], ["N", 0.5, 0.8333, 0.3586], ["N", 0.5, 0.3333, 0.3586], ["N", 0.6667, 0.6667, 0.3586], ["N", 0.8333, 1.0, 0.3586], ["N", 0.6667, 0.1667, 0.3586], ["N", 0.8333, 0.5, 0.3586], ["N", 0.0, 0.8333, 0.3586], ["N", 1.0, 0.3333, 0.3586], ["H", 0.3333, 1.0, 0.3371], ["H", 0.1667, 0.1667, 0.3371], ["H", 0.3333, 0.5, 0.3371], ["H", 0.5, 0.8333, 0.3371], ["H", 0.6667, 0.6667, 0.3371], ["H", 0.6667, 0.1667, 0.3371], ["H", 0.8333, 0.5, 0.3371], ["H", 0.0, 0.8333, 0.3371], ["H", 1.0, 0.3333, 0.3371], ["Ga", 0.9962, 0.4998, 0.0007], ["Ga", 0.1655, 0.8363, 0.9998], ["Ga", 0.0003, 0.006, 0.9988], ["Ga", 0.1699, 0.3389, 0.9989], ["Ga", 0.3312, 0.6743, 0.999], ["Ga", 0.3301, 0.1704, 0.9986], ["Ga", 0.5009, 0.5051, 0.9986], ["Ga", 0.6667, 0.8349, 0.0019], ["Ga", 0.4975, 0.0003, 0.0003], ["Ga", 0.6663, 0.3405, 0.9985], ["Ga", 0.8347, 0.6705, 0.0002], ["Ga", 0.8374, 0.169, 0.9999], ["N", 0.1629, 0.668, 0.0132], ["N", 0.3329, 0.0025, 0.0131], ["N", 0.1661, 0.1714, 0.0134], ["N", 0.3346, 0.5078, 0.0125], ["N", 0.498, 0.8356, 0.0139], ["N", 0.4993, 0.3374, 0.0128], ["N", 0.6668, 0.6689, 0.0138], ["N", 0.8339, 0.0031, 0.0141], ["N", 0.6675, 0.1705, 0.0117], ["N", 0.831, 0.502, 0.014], ["N", 0.0014, 0.8393, 0.0132], ["N", 0.0013, 0.3345, 0.0134], ["Ga", 0.1664, 0.6669, 0.0544], ["Ga", 0.3332, 0.0006, 0.0543], ["Ga", 0.1667, 0.1673, 0.0541], ["Ga", 0.3338, 0.5011, 0.0538], ["Ga", 0.4993, 0.8333, 0.0548], ["Ga", 0.5, 0.3339, 0.0539], ["Ga", 0.6665, 0.6663, 0.0546], ["Ga", 0.8343, 0.0008, 0.0547], ["Ga", 0.6671, 0.1676, 0.0539], ["Ga", 0.8326, 0.5, 0.0546], ["Ga", 0.0003, 0.8344, 0.0542], ["Ga", 0.0007, 0.3332, 0.0544], ["N", 0.0, 0.5, 0.0682], ["N", 0.1667, 0.8333, 0.0682], ["N", 0.0, 0.0, 0.0682], ["N", 0.1667, 0.3333, 0.0682], ["N", 0.3333, 0.6667, 0.0682], ["N", 0.3333, 0.1667, 0.0682], ["N", 0.5, 0.5, 0.0682], ["N", 0.6667, 0.8333, 0.0682], ["N", 0.5, 0.0, 0.0682], ["N", 0.6667, 0.3333, 0.0682], ["N", 0.8333, 0.6667, 0.0682], ["N", 0.8333, 0.1667, 0.0682], ["Ga", 0.0, 0.5, 0.1094], ["Ga", 0.1667, 0.8333, 0.1094], ["Ga", 0.0, 0.0, 0.1094], ["Ga", 0.1667, 0.3333, 0.1094], ["Ga", 0.3333, 0.6667, 0.1094], ["Ga", 0.3333, 0.1667, 0.1094], ["Ga", 0.5, 0.5, 0.1094], ["Ga", 0.6667, 0.8333, 0.1094], ["Ga", 0.5, 0.0, 0.1094], ["Ga", 0.6667, 0.3333, 0.1094], ["Ga", 0.8333, 0.6667, 0.1094], ["Ga", 0.8333, 0.1667, 0.1094], ["N", 0.1667, 0.6667, 0.1229], ["N", 0.3333, 1.0, 0.1229], ["N", 0.1667, 0.1667, 0.1229], ["N", 0.3333, 0.5, 0.1229], ["N", 0.5, 0.8333, 0.1229], ["N", 0.5, 0.3333, 0.1229], ["N", 0.6667, 0.6667, 0.1229], ["N", 0.8333, 1.0, 0.1229], ["N", 0.6667, 0.1667, 0.1229], ["N", 0.8333, 0.5, 0.1229], ["N", 0.0, 0.8333, 0.1229], ["N", 1.0, 0.3333, 0.1229], ["Ga", 0.1667, 0.6667, 0.1641], ["Ga", 0.3333, 1.0, 0.1641], ["Ga", 0.1667, 0.1667, 0.1641], ["Ga", 0.3333, 0.5, 0.1641], ["Ga", 0.5, 0.8333, 0.1641], ["Ga", 0.5, 0.3333, 0.1641], ["Ga", 0.6667, 0.6667, 0.1641], ["Ga", 0.8333, 1.0, 0.1641], ["Ga", 0.6667, 0.1667, 0.1641], ["Ga", 0.8333, 0.5, 0.1641], ["Ga", 0.0, 0.8333, 0.1641], ["Ga", 1.0, 0.3333, 0.1641], ["N", 0.0, 0.5, 0.1776], ["N", 0.1667, 0.8333, 0.1776], ["N", 0.0, 0.0, 0.1776], ["N", 0.1667, 0.3333, 0.1776], ["N", 0.3333, 0.6667, 0.1776], ["N", 0.3333, 0.1667, 0.1776], ["N", 0.5, 0.5, 0.1776], ["N", 0.6667, 0.8333, 0.1776], ["N", 0.5, 0.0, 0.1776], ["N", 0.6667, 0.3333, 0.1776], ["N", 0.8333, 0.6667, 0.1776], ["N", 0.8333, 0.1667, 0.1776], ["Ga", 0.0, 0.5, 0.2188], ["Ga", 0.1667, 0.8333, 0.2188], ["Ga", 0.0, 0.0, 0.2188], ["Ga", 0.1667, 0.3333, 0.2188], ["Ga", 0.3333, 0.6667, 0.2188], ["Ga", 0.3333, 0.1667, 0.2188], ["Ga", 0.5, 0.5, 0.2188], ["Ga", 0.6667, 0.8333, 0.2188], ["Ga", 0.5, 0.0, 0.2188], ["Ga", 0.6667, 0.3333, 0.2188], ["Ga", 0.8333, 0.6667, 0.2188], ["Ga", 0.8333, 0.1667, 0.2188], ["N", 0.1667, 0.6667, 0.2323], ["N", 0.3333, 1.0, 0.2323], ["N", 0.1667, 0.1667, 0.2323], ["N", 0.3333, 0.5, 0.2323], ["N", 0.5, 0.8333, 0.2323], ["N", 0.5, 0.3333, 0.2323], ["N", 0.6667, 0.6667, 0.2323], ["N", 0.8333, 1.0, 0.2323], ["N", 0.6667, 0.1667, 0.2323], ["N", 0.8333, 0.5, 0.2323], ["N", 0.0, 0.8333, 0.2323], ["N", 1.0, 0.3333, 0.2323], ["H", 0.3333, 1.0, 0.2537], ["H", 0.1667, 0.1667, 0.2537], ["H", 0.3333, 0.5, 0.2537], ["H", 0.5, 0.8333, 0.2537], ["H", 0.6667, 0.6667, 0.2537], ["H", 0.6667, 0.1667, 0.2537], ["H", 0.8333, 0.5, 0.2537], ["H", 0.0, 0.8333, 0.2537], ["H", 1.0, 0.3333, 0.2537], ["Tb", 0.4806, 0.1688, 0.9354], ["O", 0.4032, 0.879, 0.8002], ["O", 0.8463, 0.6543, 0.6295], ["O", 0.806, 0.0804, 0.6744], ["Tb", 0.0611, 0.1925, 0.9303], ["O", 0.7446, 0.9138, 0.7435], ["O", 0.6619, 0.5282, 0.686], ["O", 0.0535, 0.0126, 0.7155], ["Tb", 0.2507, 0.0481, 0.8794], ["Tb", 0.8732, 0.5297, 0.717], ["Tb", 0.2123, 0.9117, 0.7911], ["O", 0.4707, 0.5076, 0.8417], ["O", 0.383, 0.4187, 0.6841], ["Nb", 0.3769, 0.8352, 0.8386], ["Nb", 0.725, 0.4999, 0.6506], ["O", 0.3435, 0.7281, 0.7485], ["O", 0.0607, 0.2954, 0.6876], ["O", 0.665, 0.9282, 0.9084], ["Tb", 0.9134, 0.3033, 0.6564], ["O", 0.8359, 0.4791, 0.9104], ["O", 0.7939, 0.2076, 0.7249], ["O", 0.9964, 0.0169, 0.9604], ["O", 0.2332, 0.9086, 0.7441], ["O", 0.5096, 0.5557, 0.8998], ["Nb", 0.2251, 0.0646, 0.7311], ["O", 0.7935, 0.7443, 0.9092], ["O", 0.089, 0.0365, 0.9045], ["O", 0.2401, 0.3592, 0.901], ["O", 0.0344, 0.9875, 0.6323], ["O", 0.6642, 0.8644, 0.964], ["O", 0.8396, 0.1609, 0.9588], ["O", 0.192, 0.4511, 0.7405], ["Nb", 0.6349, 0.9841, 0.6526], ["O", 0.0802, 0.4245, 0.6216], ["O", 0.2599, 0.6474, 0.9079], ["O", 0.2874, 0.9442, 0.8426], ["O", 0.6682, 0.3538, 0.7289], ["O", 0.2741, 0.2274, 0.8528], ["O", 0.8926, 0.3519, 0.8042], ["Nb", 0.2351, 0.4235, 0.7021], ["O", 0.227, 0.9437, 0.6841], ["O", 0.5317, 0.8514, 0.8552], ["Nb", 0.545, 0.5553, 0.8048], ["Nb", 0.2601, 0.7948, 0.9303], ["O", 0.2643, 0.2787, 0.7294], ["O", 0.5652, 0.7187, 0.7927], ["O", 0.3302, 0.1681, 0.9609], ["Tb", 0.5313, 0.6488, 0.6701], ["O", 0.1118, 0.67, 0.7887], ["O", 0.1797, 0.8325, 0.6273], ["O", 0.5069, 0.9953, 0.628], ["Tb", 0.4991, 0.3988, 0.7227], ["O", 0.8391, 0.6768, 0.9621], ["O", 0.7222, 0.5642, 0.8019], ["Nb", 0.8418, 0.3501, 0.935], ["O", 0.6669, 0.3493, 0.9586], ["O", 0.3592, 0.9655, 0.9101], ["O", 0.5319, 0.6211, 0.7228], ["Nb", 0.1886, 0.9784, 0.6475], ["O", 0.9809, 0.3434, 0.913], ["Nb", 0.0622, 0.4937, 0.8211], ["Tb", 0.2041, 0.302, 0.7723], ["O", 0.098, 0.7499, 0.9082], ["O", 0.3278, 0.1375, 0.6302], ["O", 0.2938, 0.5992, 0.6875], ["O", 0.3244, 0.6977, 0.9598], ["O", 0.4983, 0.9927, 0.9596], ["O", 0.9599, 0.5891, 0.8432], ["Tb", 0.343, 0.5315, 0.9355], ["O", 0.0508, 0.4005, 0.8525], ["O", 0.6721, 0.1177, 0.7756], ["O", 0.2305, 0.657, 0.8434], ["O", 0.6184, 0.1527, 0.6767], ["O", 0.963, 0.4662, 0.963], ["Tb", 0.0489, 0.5415, 0.8872], ["O", 0.5112, 0.9804, 0.7276], ["O", 0.6801, 0.1757, 0.9215], ["O", 0.6706, 0.3428, 0.6282], ["Nb", 0.3775, 0.3745, 0.8769], ["O", 0.1659, 0.8333, 0.9602], ["Tb", 0.3199, 0.8144, 0.7057], ["O", 0.214, 0.1001, 0.7709], ["Nb", 0.6052, 0.1648, 0.7144], ["O", 0.0048, 0.8407, 0.8079], ["O", 0.4183, 0.167, 0.7166], ["O", 0.7852, 0.7425, 0.8483], ["Nb", 0.7213, 0.7525, 0.7252], ["O", 0.7517, 0.8097, 0.6889], ["Nb", 0.6658, 0.0039, 0.942], ["Tb", 0.6818, 0.5512, 0.9323], ["O", 0.5559, 0.5253, 0.6331], ["O", 0.1076, 0.6491, 0.7215], ["Nb", 0.1562, 0.5973, 0.7561], ["O", 0.1833, 0.356, 0.9602], ["O", 0.8637, 0.4683, 0.6708], ["O", 0.1764, 0.4719, 0.7938], ["O", 0.6408, 0.8327, 0.6315], ["Nb", 0.8499, 0.2584, 0.7683], ["Tb", 0.9037, 0.0882, 0.7139], ["Tb", 0.5519, 0.8896, 0.767], ["O", 0.7957, 0.148, 0.6255], ["Nb", 0.8765, 0.6845, 0.8257], ["O", 0.9419, 0.4461, 0.7521], ["Tb", 0.9857, 0.8486, 0.9336], ["Tb", 0.6512, 0.7613, 0.8811], ["O", 0.5088, 0.5258, 0.96], ["O", 0.4407, 0.4262, 0.7773], ["O", 0.9711, 0.1899, 0.7623], ["O", 0.4377, 0.2622, 0.8958], ["O", 0.5085, 0.848, 0.6774], ["O", 0.8235, 0.6727, 0.7375]]}, "structure_after_r2scan": {"lattice_angstrom": [[9.567, 5.524, 0.0], [-9.567, 5.524, 0.0], [0.0, 0.0, 47.487]], "sites_fractional": [["Ga", 0.0049, 0.4851, 0.5911], ["Ga", 0.167, 0.8304, 0.5892], ["Ga", 0.0014, 0.9982, 0.5936], ["Ga", 0.15, 0.3401, 0.5927], ["Ga", 0.3358, 0.6673, 0.5851], ["Ga", 0.3329, 0.1669, 0.5919], ["Ga", 0.5092, 0.4998, 0.595], ["Ga", 0.666, 0.8294, 0.5928], ["Ga", 0.4979, 0.0015, 0.5906], ["Ga", 0.6683, 0.3295, 0.5901], ["Ga", 0.838, 0.6656, 0.5912], ["Ga", 0.824, 0.1571, 0.5882], ["N", 0.1653, 0.6609, 0.5774], ["N", 0.3311, 0.9998, 0.5767], ["N", 0.165, 0.1736, 0.5804], ["N", 0.3345, 0.4969, 0.5806], ["N", 0.5017, 0.8336, 0.577], ["N", 0.5001, 0.3328, 0.5785], ["N", 0.6687, 0.665, 0.5783], ["N", 0.8334, 0.9914, 0.5781], ["N", 0.6607, 0.1635, 0.5755], ["N", 0.8411, 0.4984, 0.5782], ["N", 0.0013, 0.8333, 0.5775], ["N", 0.9883, 0.32, 0.5735], ["Ga", 0.1648, 0.6658, 0.5355], ["Ga", 0.3338, 0.0008, 0.5361], ["Ga", 0.1657, 0.1675, 0.5378], ["Ga", 0.3339, 0.4973, 0.5367], ["Ga", 0.5023, 0.8354, 0.5357], ["Ga", 0.4999, 0.3333, 0.537], ["Ga", 0.6669, 0.6667, 0.5371], ["Ga", 0.834, 0.9984, 0.5368], ["Ga", 0.666, 0.1668, 0.5354], ["Ga", 0.8347, 0.4998, 0.5367], ["Ga", 0.9994, 0.8337, 0.5365], ["Ga", 0.9986, 0.3317, 0.5344], ["N", 0.0, 0.5, 0.5227], ["N", 0.1667, 0.8333, 0.5227], ["N", 0.0, 0.0, 0.5227], ["N", 0.1667, 0.3333, 0.5227], ["N", 0.3333, 0.6667, 0.5227], ["N", 0.3333, 0.1667, 0.5227], ["N", 0.5, 0.5, 0.5227], ["N", 0.6667, 0.8333, 0.5227], ["N", 0.5, 0.0, 0.5227], ["N", 0.6667, 0.3333, 0.5227], ["N", 0.8333, 0.6667, 0.5227], ["N", 0.8333, 0.1667, 0.5227], ["Ga", 0.0, 0.5, 0.4815], ["Ga", 0.1667, 0.8333, 0.4815], ["Ga", 0.0, 0.0, 0.4815], ["Ga", 0.1667, 0.3333, 0.4815], ["Ga", 0.3333, 0.6667, 0.4815], ["Ga", 0.3333, 0.1667, 0.4815], ["Ga", 0.5, 0.5, 0.4815], ["Ga", 0.6667, 0.8333, 0.4815], ["Ga", 0.5, 0.0, 0.4815], ["Ga", 0.6667, 0.3333, 0.4815], ["Ga", 0.8333, 0.6667, 0.4815], ["Ga", 0.8333, 0.1667, 0.4815], ["N", 0.1667, 0.6667, 0.468], ["N", 0.3333, 1.0, 0.468], ["N", 0.1667, 0.1667, 0.468], ["N", 0.3333, 0.5, 0.468], ["N", 0.5, 0.8333, 0.468], ["N", 0.5, 0.3333, 0.468], ["N", 0.6667, 0.6667, 0.468], ["N", 0.8333, 1.0, 0.468], ["N", 0.6667, 0.1667, 0.468], ["N", 0.8333, 0.5, 0.468], ["N", 0.0, 0.8333, 0.468], ["N", 1.0, 0.3333, 0.468], ["Ga", 0.1667, 0.6667, 0.4268], ["Ga", 0.3333, 1.0, 0.4268], ["Ga", 0.1667, 0.1667, 0.4268], ["Ga", 0.3333, 0.5, 0.4268], ["Ga", 0.5, 0.8333, 0.4268], ["Ga", 0.5, 0.3333, 0.4268], ["Ga", 0.6667, 0.6667, 0.4268], ["Ga", 0.8333, 1.0, 0.4268], ["Ga", 0.6667, 0.1667, 0.4268], ["Ga", 0.8333, 0.5, 0.4268], ["Ga", 0.0, 0.8333, 0.4268], ["Ga", 1.0, 0.3333, 0.4268], ["N", 0.0, 0.5, 0.4133], ["N", 0.1667, 0.8333, 0.4133], ["N", 0.0, 0.0, 0.4133], ["N", 0.1667, 0.3333, 0.4133], ["N", 0.3333, 0.6667, 0.4133], ["N", 0.3333, 0.1667, 0.4133], ["N", 0.5, 0.5, 0.4133], ["N", 0.6667, 0.8333, 0.4133], ["N", 0.5, 0.0, 0.4133], ["N", 0.6667, 0.3333, 0.4133], ["N", 0.8333, 0.6667, 0.4133], ["N", 0.8333, 0.1667, 0.4133], ["Ga", 0.0, 0.5, 0.3721], ["Ga", 0.1667, 0.8333, 0.3721], ["Ga", 0.0, 0.0, 0.3721], ["Ga", 0.1667, 0.3333, 0.3721], ["Ga", 0.3333, 0.6667, 0.3721], ["Ga", 0.3333, 0.1667, 0.3721], ["Ga", 0.5, 0.5, 0.3721], ["Ga", 0.6667, 0.8333, 0.3721], ["Ga", 0.5, 0.0, 0.3721], ["Ga", 0.6667, 0.3333, 0.3721], ["Ga", 0.8333, 0.6667, 0.3721], ["Ga", 0.8333, 0.1667, 0.3721], ["N", 0.1667, 0.6667, 0.3586], ["N", 0.3333, 1.0, 0.3586], ["N", 0.1667, 0.1667, 0.3586], ["N", 0.3333, 0.5, 0.3586], ["N", 0.5, 0.8333, 0.3586], ["N", 0.5, 0.3333, 0.3586], ["N", 0.6667, 0.6667, 0.3586], ["N", 0.8333, 1.0, 0.3586], ["N", 0.6667, 0.1667, 0.3586], ["N", 0.8333, 0.5, 0.3586], ["N", 0.0, 0.8333, 0.3586], ["N", 1.0, 0.3333, 0.3586], ["H", 0.3333, 1.0, 0.3371], ["H", 0.1667, 0.1667, 0.3371], ["H", 0.3333, 0.5, 0.3371], ["H", 0.5, 0.8333, 0.3371], ["H", 0.6667, 0.6667, 0.3371], ["H", 0.6667, 0.1667, 0.3371], ["H", 0.8333, 0.5, 0.3371], ["H", 0.0, 0.8333, 0.3371], ["H", 1.0, 0.3333, 0.3371], ["Ga", 0.9972, 0.4992, 0.001], ["Ga", 0.1669, 0.8354, 0.0], ["Ga", 0.0013, 0.0051, 0.9991], ["Ga", 0.1709, 0.3376, 0.9991], ["Ga", 0.3323, 0.6734, 0.9992], ["Ga", 0.3314, 0.1694, 0.9989], ["Ga", 0.5024, 0.5046, 0.9988], ["Ga", 0.6676, 0.835, 0.0021], ["Ga", 0.4994, 0.9999, 0.0004], ["Ga", 0.6678, 0.3395, 0.9988], ["Ga", 0.8351, 0.6696, 0.0004], ["Ga", 0.8385, 0.1684, 0.0004], ["N", 0.1642, 0.6674, 0.0133], ["N", 0.3343, 0.0016, 0.0131], ["N", 0.1672, 0.1707, 0.0135], ["N", 0.3358, 0.5071, 0.0125], ["N", 0.4988, 0.835, 0.014], ["N", 0.5009, 0.3369, 0.0128], ["N", 0.668, 0.669, 0.0139], ["N", 0.8352, 0.0028, 0.0142], ["N", 0.669, 0.1701, 0.012], ["N", 0.8322, 0.5016, 0.0141], ["N", 0.0026, 0.8383, 0.0132], ["N", 0.0027, 0.3342, 0.0135], ["Ga", 0.1665, 0.6669, 0.0544], ["Ga", 0.3334, 0.0005, 0.0543], ["Ga", 0.1668, 0.1672, 0.0542], ["Ga", 0.3339, 0.501, 0.0539], ["Ga", 0.4993, 0.8332, 0.0548], ["Ga", 0.5001, 0.3339, 0.0539], ["Ga", 0.6666, 0.6663, 0.0546], ["Ga", 0.8343, 0.0007, 0.0549], ["Ga", 0.6672, 0.1676, 0.054], ["Ga", 0.8327, 0.5, 0.0547], ["Ga", 0.0004, 0.8343, 0.0543], ["Ga", 0.0009, 0.3332, 0.0545], ["N", 0.0, 0.5, 0.0682], ["N", 0.1667, 0.8333, 0.0682], ["N", 0.0, 0.0, 0.0682], ["N", 0.1667, 0.3333, 0.0682], ["N", 0.3333, 0.6667, 0.0682], ["N", 0.3333, 0.1667, 0.0682], ["N", 0.5, 0.5, 0.0682], ["N", 0.6667, 0.8333, 0.0682], ["N", 0.5, 0.0, 0.0682], ["N", 0.6667, 0.3333, 0.0682], ["N", 0.8333, 0.6667, 0.0682], ["N", 0.8333, 0.1667, 0.0682], ["Ga", 0.0, 0.5, 0.1094], ["Ga", 0.1667, 0.8333, 0.1094], ["Ga", 0.0, 0.0, 0.1094], ["Ga", 0.1667, 0.3333, 0.1094], ["Ga", 0.3333, 0.6667, 0.1094], ["Ga", 0.3333, 0.1667, 0.1094], ["Ga", 0.5, 0.5, 0.1094], ["Ga", 0.6667, 0.8333, 0.1094], ["Ga", 0.5, 0.0, 0.1094], ["Ga", 0.6667, 0.3333, 0.1094], ["Ga", 0.8333, 0.6667, 0.1094], ["Ga", 0.8333, 0.1667, 0.1094], ["N", 0.1667, 0.6667, 0.1229], ["N", 0.3333, 1.0, 0.1229], ["N", 0.1667, 0.1667, 0.1229], ["N", 0.3333, 0.5, 0.1229], ["N", 0.5, 0.8333, 0.1229], ["N", 0.5, 0.3333, 0.1229], ["N", 0.6667, 0.6667, 0.1229], ["N", 0.8333, 1.0, 0.1229], ["N", 0.6667, 0.1667, 0.1229], ["N", 0.8333, 0.5, 0.1229], ["N", 0.0, 0.8333, 0.1229], ["N", 1.0, 0.3333, 0.1229], ["Ga", 0.1667, 0.6667, 0.1641], ["Ga", 0.3333, 1.0, 0.1641], ["Ga", 0.1667, 0.1667, 0.1641], ["Ga", 0.3333, 0.5, 0.1641], ["Ga", 0.5, 0.8333, 0.1641], ["Ga", 0.5, 0.3333, 0.1641], ["Ga", 0.6667, 0.6667, 0.1641], ["Ga", 0.8333, 1.0, 0.1641], ["Ga", 0.6667, 0.1667, 0.1641], ["Ga", 0.8333, 0.5, 0.1641], ["Ga", 0.0, 0.8333, 0.1641], ["Ga", 1.0, 0.3333, 0.1641], ["N", 0.0, 0.5, 0.1776], ["N", 0.1667, 0.8333, 0.1776], ["N", 0.0, 0.0, 0.1776], ["N", 0.1667, 0.3333, 0.1776], ["N", 0.3333, 0.6667, 0.1776], ["N", 0.3333, 0.1667, 0.1776], ["N", 0.5, 0.5, 0.1776], ["N", 0.6667, 0.8333, 0.1776], ["N", 0.5, 0.0, 0.1776], ["N", 0.6667, 0.3333, 0.1776], ["N", 0.8333, 0.6667, 0.1776], ["N", 0.8333, 0.1667, 0.1776], ["Ga", 0.0, 0.5, 0.2188], ["Ga", 0.1667, 0.8333, 0.2188], ["Ga", 0.0, 0.0, 0.2188], ["Ga", 0.1667, 0.3333, 0.2188], ["Ga", 0.3333, 0.6667, 0.2188], ["Ga", 0.3333, 0.1667, 0.2188], ["Ga", 0.5, 0.5, 0.2188], ["Ga", 0.6667, 0.8333, 0.2188], ["Ga", 0.5, 0.0, 0.2188], ["Ga", 0.6667, 0.3333, 0.2188], ["Ga", 0.8333, 0.6667, 0.2188], ["Ga", 0.8333, 0.1667, 0.2188], ["N", 0.1667, 0.6667, 0.2323], ["N", 0.3333, 1.0, 0.2323], ["N", 0.1667, 0.1667, 0.2323], ["N", 0.3333, 0.5, 0.2323], ["N", 0.5, 0.8333, 0.2323], ["N", 0.5, 0.3333, 0.2323], ["N", 0.6667, 0.6667, 0.2323], ["N", 0.8333, 1.0, 0.2323], ["N", 0.6667, 0.1667, 0.2323], ["N", 0.8333, 0.5, 0.2323], ["N", 0.0, 0.8333, 0.2323], ["N", 1.0, 0.3333, 0.2323], ["H", 0.3333, 1.0, 0.2537], ["H", 0.1667, 0.1667, 0.2537], ["H", 0.3333, 0.5, 0.2537], ["H", 0.5, 0.8333, 0.2537], ["H", 0.6667, 0.6667, 0.2537], ["H", 0.6667, 0.1667, 0.2537], ["H", 0.8333, 0.5, 0.2537], ["H", 0.0, 0.8333, 0.2537], ["H", 1.0, 0.3333, 0.2537], ["Tb", 0.4823, 0.166, 0.9353], ["O", 0.4011, 0.8708, 0.7997], ["O", 0.8442, 0.6554, 0.63], ["O", 0.7977, 0.0726, 0.6749], ["Tb", 0.0614, 0.1877, 0.9302], ["O", 0.7437, 0.9098, 0.7421], ["O", 0.6561, 0.5172, 0.6862], ["O", 0.0369, 0.9923, 0.7166], ["Tb", 0.2541, 0.0435, 0.8792], ["Tb", 0.8663, 0.5211, 0.7174], ["Tb", 0.2126, 0.9082, 0.7907], ["O", 0.4718, 0.4987, 0.8403], ["O", 0.3791, 0.4134, 0.6845], ["Nb", 0.3708, 0.8217, 0.8378], ["Nb", 0.724, 0.4983, 0.6507], ["O", 0.3362, 0.7211, 0.7484], ["O", 0.0531, 0.2912, 0.6862], ["O", 0.6785, 0.9302, 0.9085], ["Tb", 0.8976, 0.2971, 0.6566], ["O", 0.8394, 0.4763, 0.9105], ["O", 0.7899, 0.2071, 0.7248], ["O", 0.9977, 0.0135, 0.9607], ["O", 0.2293, 0.9009, 0.7431], ["O", 0.5109, 0.5519, 0.8993], ["Nb", 0.2159, 0.0528, 0.7295], ["O", 0.7951, 0.7406, 0.909], ["O", 0.094, 0.0329, 0.905], ["O", 0.2423, 0.3542, 0.9007], ["O", 0.0315, 0.9873, 0.6322], ["O", 0.6674, 0.8652, 0.9642], ["O", 0.8425, 0.1616, 0.9595], ["O", 0.1899, 0.4448, 0.7394], ["Nb", 0.6312, 0.9768, 0.6524], ["O", 0.0744, 0.4198, 0.6222], ["O", 0.2608, 0.643, 0.9079], ["O", 0.2823, 0.93, 0.8427], ["O", 0.6594, 0.3449, 0.7306], ["O", 0.2769, 0.2216, 0.8527], ["O", 0.8782, 0.3421, 0.8044], ["Nb", 0.2277, 0.4167, 0.701], ["O", 0.2196, 0.946, 0.6847], ["O", 0.5231, 0.8428, 0.856], ["Nb", 0.5427, 0.5469, 0.8035], ["Nb", 0.2606, 0.7897, 0.9305], ["O", 0.2489, 0.2638, 0.7275], ["O", 0.5616, 0.712, 0.793], ["O", 0.3313, 0.165, 0.9613], ["Tb", 0.5261, 0.642, 0.6703], ["O", 0.1069, 0.665, 0.7884], ["O", 0.1777, 0.831, 0.6281], ["O", 0.5036, 0.9933, 0.6284], ["Tb", 0.4913, 0.3935, 0.7242], ["O", 0.8382, 0.6724, 0.9623], ["O", 0.7208, 0.5599, 0.8002], ["Nb", 0.8452, 0.3481, 0.9353], ["O", 0.6705, 0.3454, 0.9589], ["O", 0.3611, 0.9614, 0.9106], ["O", 0.5357, 0.6231, 0.7227], ["Nb", 0.1843, 0.9778, 0.6476], ["O", 0.986, 0.3429, 0.9134], ["Nb", 0.0506, 0.4822, 0.821], ["Tb", 0.1961, 0.2921, 0.7713], ["O", 0.0986, 0.7443, 0.9085], ["O", 0.3252, 0.1365, 0.6306], ["O", 0.2908, 0.5944, 0.6868], ["O", 0.3256, 0.6939, 0.9599], ["O", 0.5046, 0.9942, 0.96], ["O", 0.9564, 0.5819, 0.8422], ["Tb", 0.3438, 0.5264, 0.9354], ["O", 0.0406, 0.3866, 0.8516], ["O", 0.6627, 0.1102, 0.7748], ["O", 0.2241, 0.6419, 0.8429], ["O", 0.6221, 0.1556, 0.6764], ["O", 0.9656, 0.4656, 0.9633], ["Tb", 0.0505, 0.5371, 0.8869], ["O", 0.5072, 0.9745, 0.7268], ["O", 0.6846, 0.1738, 0.9215], ["O", 0.6853, 0.3418, 0.6285], ["Nb", 0.38, 0.3706, 0.8765], ["O", 0.1681, 0.8293, 0.9606], ["Tb", 0.3109, 0.8059, 0.7054], ["O", 0.2113, 0.0929, 0.7694], ["Nb", 0.5986, 0.1598, 0.7141], ["O", 0.0062, 0.8409, 0.8081], ["O", 0.4135, 0.1609, 0.7163], ["O", 0.7852, 0.7319, 0.8478], ["Nb", 0.7264, 0.7515, 0.7236], ["O", 0.7487, 0.7995, 0.6867], ["Nb", 0.6716, 0.0045, 0.9418], ["Tb", 0.6826, 0.5459, 0.932], ["O", 0.5535, 0.5157, 0.633], ["O", 0.1008, 0.6382, 0.7214], ["Nb", 0.1498, 0.5884, 0.7564], ["O", 0.1847, 0.3512, 0.9604], ["O", 0.8643, 0.4726, 0.671], ["O", 0.1631, 0.4627, 0.7923], ["O", 0.6339, 0.8244, 0.6312], ["Nb", 0.841, 0.2514, 0.7683], ["Tb", 0.9044, 0.0896, 0.7142], ["Tb", 0.5475, 0.8798, 0.7659], ["O", 0.7927, 0.1363, 0.6254], ["Nb", 0.8761, 0.6795, 0.8241], ["O", 0.9366, 0.4407, 0.7529], ["Tb", 0.9876, 0.8443, 0.9338], ["Tb", 0.6541, 0.7587, 0.8807], ["O", 0.5113, 0.5234, 0.9602], ["O", 0.4355, 0.4194, 0.7754], ["O", 0.9623, 0.1825, 0.7626], ["O", 0.4419, 0.261, 0.8958], ["O", 0.5047, 0.8432, 0.6772], ["O", 0.8234, 0.6694, 0.7376]]}, "definitions": "The barrier for holes is the channel's valence edge less the insulator's, and that for electrons is the insulator's conduction edge less the channel's. By our own rule, the glass's valence edge passes over one filled level for every 20 anions, which in oxides usually puts it 0.2 to 0.7 eV under the highest, and with nitrogen can put it further. Its conduction edge passes over up to as many empty levels that are spread over fewer than ten atoms.", "run_times": ["r²SCAN and HSE06 on the channel's crystal in our DFT code (4 atoms): 11 s on 16 vCPUs (Intel Xeon).", "melt, quench and vibrations of the glass with PET-MAD, 6 runs (96 atoms): 1,509 to 1,720 s each on 4 vCPUs (AMD EPYC).", "r²SCAN relaxation of the glass in our DFT code, 6 runs (96 atoms): 305 to 923 s each on 16 vCPUs (Intel Xeon).", "levels of the glass in our DFT code, once with HSE06 and twice with dielectric-dependent PBE0, 6 runs (96 atoms): 294 to 570 s each on 16 vCPUs (Intel Xeon).", "melt and quench of the insulator on the channel with PET-MAD, 10 runs (279 atoms): 774 to 1,708 s each on 16 vCPUs (AMD EPYC).", "r²SCAN relaxation of the stack in our DFT code, 10 runs (369 atoms): 522 to 1,020 s each on 16 vCPUs (Intel Xeon)."]}